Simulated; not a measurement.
{"formula": "RbHg2FeF8", "space_group": "P-1", "property": "relaxed structure and formation energy", "method": {"name": "r²SCAN+U (U = 2.5 eV on Fe)", "program": "dft", "known_error": "On oxides and halides with a U in our tests, it missed measured formation enthalpies by 0.03 eV per atom and volumes by 1% on average. Its competing phases and elements may have used any of our builds. Put on one zero, their energies agreed within 0.13 meV per atom in nine of ten, but about one magnetic run in fifty ended in another state."}, "notes": ["A learned potential took the relaxation's first steps, and DFT finished it. No distortion of lower symmetry was looked for, except any that an order of spins or orbitals brings, so the crystal may be unstable against one.", "The values with spin–orbit coupling rest on a further run, with no atom moved and the spins started along c. All the others leave it out.", "The hull is built from a list of measured and predicted phases of these elements, in the same method. Most of those were relaxed by a learned potential and then loosely by DFT, which in a few left the potential's cell as it was.", "The energies of the metals with a U, and of O₂, F₂ and Cl₂, each have a shift that is fitted to measured formation enthalpies.", "In our tests on fluorides of Cr and Co, the method favoured the metal's higher valence by about 0.2 eV per metal atom, which bears on the energy above the hull.", "A label such as F1 counts that element's sites, in the structure's order.", "The formation energy is relative to bcc Rb, solid Hg, Fe's fitted energy and F₂'s fitted energy.", "Our list of phases has no other structure of this formula, so none was compared.", "Its gap is called direct or indirect in the zone of the magnetic cell, which is twice as large as the crystal's primitive cell and folds its bands.", "In our tests on five chlorides and bromides, the gap in r²SCAN with a U was up to 1.5 eV too narrow. We have tested no fluoride, whose gap may be several eV too narrow.", "r²SCAN+U can choose the wrong magnetic order, or give one to a crystal that really has none."], "caution": "Some of these results are doubtful; see the notes after them.", "values": {"formation_energy_eV_per_atom": -2.16, "energy_above_hull_meV_per_atom": 72, "band_gap_eV": 2.6, "gap_is_direct": false, "least_direct_gap_eV": 2.89, "density_g_per_cm3": 5.9, "volume_Å3_per_atom": 16.28, "magnetic_order": "antiferromagnetic", "kind_of_order_is_decided_in_this_method": true, "net_moment_μB_per_formula_unit": 0.0, "formation_energy_with_spin_orbit_eV_per_atom": -2.153, "band_gap_with_spin_orbit_eV": 2.55, "dimensions_of_bonding": 3, "is_polar": false, "nearest_neighbours_Å": {"Fe–F": 1.9, "Hg–F": 2.09, "Rb–F": 2.73}, "neighbours": {"Rb": "8 F at 2.73 to 3.02 Å", "Hg": "5 F (2 at 2.09 to 2.10 and 3 at 2.42 to 2.45 Å, the nearest two 172° apart) [1 more F at 2.93 Å]", "Fe": "6 F (2 at 1.90, 2 at 1.95 and 2 at 2.00 Å) [FeF₆ octahedron, angles 87 to 93°]", "F1 and F2": "1 Fe at 1.90 to 1.95 Å, 1 Hg at 2.42 to 2.44 Å (Fe–F–Hg 125 to 153°) and 1 Rb at 2.77 to 2.86 Å", "F3": "1 Fe at 2.00 Å and 1 Hg at 2.10 Å (Fe–F–Hg 115°)", "F4": "2 Hg at 2.09 and 2.45 Å (110° apart) and 2 Rb at 2.73 and 3.02 Å"}, "shortest_distances_of_other_pairs_Å": {"Hg–Fe": 3.46, "Hg–Hg": 3.73, "Rb–Fe": 3.78, "Rb–Hg": 3.83}, "lowest_mixture_of_other_formulas": [{"formula": "HgF2", "space_group": "Fm-3m", "share_of_atoms": 0.5, "formation_energy_eV_per_atom": -1.628, "structure_is_from": "the Materials Project"}, {"formula": "RbFeF4", "space_group": "Pbcm", "share_of_atoms": 0.5, "formation_energy_eV_per_atom": -2.836, "structure_is_from": "the Materials Project"}], "energy_above_that_mixture_meV_per_atom": 72}, "structure": {"cell": {"a": 4.992, "b": 5.359, "c": 7.564, "alpha": 103.38, "beta": 83.29, "gamma": 93.92}, "sites": [["Rb", "1a", 0, 0, 0], ["Hg", "2i", 0.4442, 0.5465, 0.2536], ["Fe", "1b", 0, 0, 0.5], ["F", "2i", 0.1014, 0.2641, 0.7087], ["F", "2i", 0.2055, 0.1725, 0.3334], ["F", "2i", 0.3068, 0.783, 0.506], ["F", "2i", 0.5499, 0.2703, 1.0156]], "relaxed_in": "r²SCAN+U (U = 2.5 eV on Fe)", "before_relaxation": {"source": "a calculated one from the Alexandria database", "space_group": "P-1", "cell": {"a": 4.917, "b": 5.492, "c": 7.705, "alpha": 87.52, "beta": 82.65, "gamma": 78.03}, "sites": [["Rb", "1a", 0, 0, 0], ["Hg", "2i", 0.4244, 0.4812, 0.2583], ["Fe", "1b", 0, 0, 0.5], ["F", "2i", 0.0368, 0.2377, 0.67], ["F", "2i", 0.1644, 0.1839, 0.3046], ["F", "2i", 0.3643, 0.7685, 0.5286], ["F", "2i", 0.4424, 0.2819, 0.9473]]}}, "notes_on_the_results": {"notes": ["The crystal's relaxation moved far from the starting structure.", "Through its 5 F, Hg shares an edge with 1 Hg, and corners with 3 Fe. Through its 6 F, Fe shares corners with 6 Hg. That count leaves out Rb.", "Occupations of the d shells' natural orbitals, out of 1 for each spin, with U = 2.5 eV on Fe: Fe, majority 0.99 × 5 and minority 0.22, 0.18, 0.09, 0.08, 0.07."]}, "run_times": {"relaxation_and_ground_state": ["The learned potential PET-OMat, first guess at the structure, which DFT may not use (12 atoms): 12 s on 4 vCPUs (AMD EPYC).", "r²SCAN+U single point, 6 runs (12 atoms): from 18 s (60 k-points, light settings) to 64 s (60 k-points, spin-polarised) on 4 vCPUs (Intel Xeon), summing to 2.9 min.", "r²SCAN+U single point, 16 runs (spin-polarised): from 6 s (24 atoms, 30 k-points, light settings) to 32 s (24 atoms, 120 k-points) on 16 vCPUs, summing to 4.1 min.", "r²SCAN+U relaxation, 2 runs (12 atoms, 60 k-points, spin-polarised): 14 s (2 steps) and 41 s (22 steps) on 16 vCPUs (Intel Xeon).", "r²SCAN+U single point with band energies, 3 runs (24 atoms, spin-polarised): from 22 s (3×3×3 k-mesh, bands at 13 k-points) to 3.3 min (120 k-points, bands at 105 k-points) on 16 vCPUs (Intel Xeon), summing to 4.4 min.", "r²SCAN+U+SOC single point with band energies (24 atoms, 3×3×3 k-mesh, bands at 13 k-points): 78 s on 16 vCPUs (Intel Xeon).", "Together these used 3.1 vCPU-hours."]}}